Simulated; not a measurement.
{"formula": "AgSnO(PO4)", "space_group": "C2/c", "property": "electric field gradients and quadrupole couplings", "method": {"name": "r²SCAN", "program": "dft", "known_error": "In our tests on 74 crystals, 83 quadrupole couplings of various elements lay typically 10% from the measured ones, and within 25% four times in five, though small ones can be far off."}, "notes": ["The gradients are for atoms at rest. Vzz is the tensor's principal value of largest size. A coupling is the size of eQVzz/h, for the isotope's tabulated quadrupole moment Q (Stone, IAEA, INDC(NDS)-0833, 2021). A site's number counts its element's sites in the structure's order.", "Spin–orbit coupling is left out, which can move the gradients at and beside Sn. In our tests it moved some heavy elements' by next to nothing, and Bi's in Bi₂Se₃ by over half.", "The remaining notes are on the crystal's structure and ground state.", "r²SCAN puts Cu's and Ag's filled d levels too high, so such a compound's gap is typically 0.8 to 1.5 eV too narrow, and can close."], "caution": "Some of these results are doubtful; see the notes after them.", "values": {"sites": {"Ag": {"Vzz_1e21_V_per_m2": -11.0, "asymmetry": 0.7}, "Sn": {"Vzz_1e21_V_per_m2": -23.6, "asymmetry": 0.42}, "P": {"Vzz_1e21_V_per_m2": 0.66, "asymmetry": 0.89}, "O1": {"Vzz_1e21_V_per_m2": 11.0, "asymmetry": 0.88, "Vzz_axis": "along c", "isotope": "17O", "quadrupole_coupling_size_MHz": 6.8, "highest_NQR_line_MHz": 1.84}, "O2": {"Vzz_1e21_V_per_m2": 10.7, "asymmetry": 0.27, "Vzz_axis": "at 13° to its shortest bond (to P)", "isotope": "17O", "quadrupole_coupling_size_MHz": 6.6, "highest_NQR_line_MHz": 1.95}, "O3": {"Vzz_1e21_V_per_m2": 11.0, "asymmetry": 0.14, "Vzz_axis": "towards a neighbouring P", "isotope": "17O", "quadrupole_coupling_size_MHz": 6.82, "highest_NQR_line_MHz": 2.04}}}, "structure": {"cell": {"a": 6.944, "b": 8.795, "c": 7.253, "beta": 116.1}, "sites": [["Ag", "4e", 0, 0.3363, 0.25], ["Sn", "4a", 0, 0, 0], ["P", "4e", 0, 0.6818, 0.25], ["O", "4e", 0, 0.0827, 0.25], ["O", "8f", 0.0905, 0.2173, 0.6317], ["O", "8f", 0.1779, 0.4233, 0.9006]], "relaxed_in": "r²SCAN", "starting_structure": "a calculated one from the Alexandria database"}, "ground_state": {"method": "r²SCAN", "program": "dft", "energy_above_hull_meV_per_atom": 30, "magnetic_order": "none"}, "notes_on_the_results": {"notes": ["By Löwdin's projections, O1's p orbital along the axis of Vzz holds 1.51 electrons, and the two across it 1.81 each on average; O2's p orbital along the axis of Vzz holds 1.52 electrons, and the two across it 1.80 each on average; O3's p orbital along the axis of Vzz holds 1.52 electrons, and the two across it 1.80 each on average. These counts move charge from anions to cations, so they compare only between sites with like neighbours, and to about 0.03 electron. In our tests such counts followed large changes of a gradient, but not always those of about 10%.", "Where the asymmetry is near 1, Vzz's sign and axis say little."]}, "run_times": {"this_property": ["r²SCAN single point with electric field gradients (16 atoms, 180 k-points): 20 s on 4 vCPUs (AMD EPYC).", "r²SCAN single point (16 atoms, 180 k-points): 19 s on 4 vCPUs (AMD EPYC).", "Together these used 2.6 vCPU-minutes."]}}